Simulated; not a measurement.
{"formula": "CeNiC2", "space_group": "Amm2", "property": "a calculation that gave no result", "of": {"calculation": "magnetocrystalline anisotropy", "settings": {"functional": "r2SCAN", "self-consistent": false}}, "method": {"name": "magnetocrystalline anisotropy, for the crystal as relaxed in r²SCAN", "program": "dft"}, "notes": ["The remaining notes are on the crystal's structure and ground state.", "r²SCAN leaves the 4f electron of trivalent Ce at the Fermi level, which can make an insulator a metal. A partly filled 4f shell has several states in r²SCAN, and a calculation can end in one that is up to 0.1 eV per atom above the lowest.", "r²SCAN can give a metal moments that are too large, or that the real one lacks, and can choose the wrong order."], "caution": "The crystal's structure or ground state is in some doubt; see the notes after the results.", "structure": {"cell": {"a": 3.87, "b": 4.506, "c": 6.047}, "sites": [["Ce", "2a", 0, 0, 0], ["Ni", "2b", 0.5, 0, 0.3943], ["C", "4e", 0.5, 0.1524, 0.7036]], "relaxed_in": "r²SCAN", "starting_structure": "a calculated one from the Materials Project"}, "ground_state": {"method": "r²SCAN", "program": "dft", "energy_above_hull_meV_per_atom": 0, "magnetic_order": "antiferromagnetic", "kind_of_order_is_decided_in_this_method": false}, "notes_on_the_results": {"notes": ["The anisotropy is not settled, since the spins' response to spin–orbit coupling could not be solved.", "The remaining notes are on the crystal's structure and ground state.", "Learned potentials relaxed some other structures of this formula and put them higher, and DFT didn't calculate them, so one may still be lower.", "The magnetic order is undecided, since the states that were compared may fill their orbitals differently."]}, "run_times": {"this_calculation": ["r²SCAN single point with force-theorem magnetic anisotropy, stopped by an error (8 atoms, 360 k-points, spin-polarised): 31 s on 16 vCPUs (AMD EPYC)."]}}